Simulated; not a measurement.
{"formula": "BaGaSnH", "space_group": "P3m1", "property": "point defect", "of": {"defect": "Sn on Ga's site"}, "method": {"name": "r²SCAN supercell at one k-point, searched from several starting structures in PBEsol, corrected for its size, and set against HSE06's band edges", "program": "VASP 6.6.1, with our DFT code for the band edges and the permittivity, and pydefect 0.10.1 for the correction"}, "notes": ["The remaining notes are on the crystal's structure and ground state.", "With spin–orbit coupling a gap in r²SCAN is usually too narrow, so it needn't be nearer the real one than the gap without."], "caution": "Some of these results are doubtful; see the notes after them.", "structure": {"cell": {"a": 4.561, "c": 5.387}, "sites": [["Ba", "1a", 0, 0, 0], ["Ga", "1b", "1/3", "2/3", 0.4172], ["Sn", "1c", "2/3", "1/3", 0.5419], ["H", "1b", "1/3", "2/3", 0.0985]], "relaxed_in": "r²SCAN", "starting_structure": "a calculated one from the Materials Project"}, "values": {"host_band_gap_eV": 0.82, "stable_charges": [1, -1], "further_charges_may_be_stable": true, "transition_levels": [{"charges": "+1/-1", "above_valence_band_eV": 0.74, "below_conduction_band_eV": 0.08}], "formation_energy_with_fermi_level_at_valence_band_top_eV": {"+1": 0.46, "-1": 1.94}, "formation_energy_with_fermi_level_in_mid_gap_eV": 0.87, "growth_for_these_energies": {"chemical_potentials_from_elements_at_0_K_eV": {"Sn": -0.36, "Ga": -0.3}, "in_equilibrium_with": ["solid BaSn₂ from the Materials Project", "solid BaGaSn (structure by analogy)"]}, "opposite_growth": {"chemical_potentials_from_elements_at_0_K_eV": {"Sn": -0.46, "Ga": -0.33}, "in_equilibrium_with": ["solid BaGa₄ from the Materials Project", "solid BaGaSn (structure by analogy)", "solid BaSn from the Materials Project"], "adds_to_formation_energy_eV": 0.06}}, "ground_state": {"method": "r²SCAN", "program": "our DFT code", "energy_above_hull_meV_per_atom": 0, "magnetic_order": "none"}, "notes_on_the_results": {"notes": ["Charges from +1 to −1 were calculated, in a supercell of 48 atoms whose images lie 10.6 Å apart. There, at one mean-value k-point, away from Γ, VASP relaxed eleven defect structures with PBEsol, and then, with r²SCAN, the best at each charge that the defect held. A relaxation stops, often at its first step in the second functional, once it is predicted to gain under 4 meV more in the first or 8 meV in the second, and that gain is counted. One that runs out of steps may have up to 50 meV left. The size correction (after Kumagai and Oba) uses a static permittivity of 16 to 22 by axis. Across a direct gap of only 0.55 eV that permittivity may be too large, and so the correction too small.", "Aligned by the mean electrostatic potential, HSE06's valence-band top lies 0.12 eV below r²SCAN's, and its conduction-band bottom 0.20 eV above r²SCAN's, whose gap is 0.50 eV with the supercell's settings. These values leave out spin–orbit coupling, which narrows the ground state's gap by 0.13 eV. Unless it is said below, a deep level stays put while those edges move, so its depth changes by that edge's shift.", "The level (+1/−1) takes more than one electron at once, but there the charge 0 lies 0.08 eV higher by a hydrogen-like estimate, so near that a negative U isn't shown.", "At a charge of +1, it has 1 H at 1.89 Å, where Ga had 1 H at 1.72 Å. At a charge of −1, it has 3 Sn at 2.87 Å, 1 H at 3.18 Å and 3 Ba at 3.42 to 3.46 Å, where Ga had 1 H at 1.72 Å, 3 Sn at 2.72 Å and 3 Ba at 3.46 Å, and one H atom has moved 1.4 Å away from the defect's site.", "By these energies the crystal can't form from H₂ at 1000 K and 1 bar (−0.71 eV for H), so the growth that needs the least of that gas is taken, whether or not it is the best.", "The level (+1/−1) lies so near the conduction-band bottom that the charge −1 may not be stable. Only the nearest neighbours are listed, so longer bonds may be left out.", "The remaining notes are on the crystal's structure and ground state.", "At its size, the gap in r²SCAN is typically 20 to 40% too narrow, by our tests, and can be under half the real one."], "on_the_method": {"known_error": "This sort of defect wasn't checked systematically, but donors' levels deeper than 0.1 eV were 0.4 eV from measured ones on average, and anion vacancies' 0.6 eV; formation energies were 0.5 eV off for Schottky and Frenkel pairs, nearly all in halides, and a like calculation of neutral oxygen vacancies was 0.8 eV off."}}, "run_times": {"this_property": ["Our DFT code, r²SCAN single point (4 atoms, 5×5×5 k-mesh): 6 s on 4 vCPUs (Intel Xeon).", "Our DFT code, HSE06 single point (4 atoms, 144 k-points): 18 s on 16 vCPUs (Intel Xeon).", "Our DFT code, r²SCAN single point with band energies (4 atoms, 243 k-points, bands at 4 k-points): 8 s on 4 vCPUs (Intel Xeon).", "Our DFT code, r²SCAN DFPT Γ-point phonons, permittivity and Born charges with their ground state (4 atoms, 448 k-points, 1,183-point k-mesh for the density and further k-points of its own for the field's response): 34 s on 16 vCPUs (AMD EPYC).", "pydefect, finite-size charge corrections, 10 runs: 2 to 3 s each on 4 vCPUs (Intel Xeon), summing to 22 s.", "Its runs, timed or not, include those on the perfect crystal, and any on an element, but not those behind its hull of competing phases."]}}